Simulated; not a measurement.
{"formula": "BaMgPd2", "space_group": "R-3m", "property": "relaxed structure and formation energy", "method": {"name": "r²SCAN", "program": "dft", "known_error": "On alloys and other crystals with few anions or none in our tests, it missed measured formation enthalpies by 0.05 eV per atom and volumes by 1.5% on average. Its competing phases and elements may have used any of our builds. Put on one zero, their energies agreed within 0.13 meV per atom in nine of ten, but about one magnetic run in fifty ended in another state."}, "notes": ["A learned potential took the relaxation's first steps, and DFT finished it. No distortion of lower symmetry was looked for, except any that an order of spins or orbitals brings, so the crystal may be unstable against one.", "The hull is built from a list of measured and predicted phases of these elements, in the same method. Most of those were relaxed by a learned potential and then loosely by DFT, which in a few left the potential's cell as it was.", "In our tests the cohesive energies of 22 transition metals missed by 0.4 eV per atom on average, and a compound carries its elements' errors in proportion.", "The states at the Fermi level are averaged over about 0.1 eV.", "The formation energy is relative to bcc Ba, hcp Mg and fcc Pd (ferromagnetic in r²SCAN, unlike the real metal; the moments lower that metal by about 10 meV per Pd atom).", "Our list of phases has no other structure of this formula, so none was compared."], "values": {"formation_energy_eV_per_atom": -0.581, "energy_above_hull_meV_per_atom": 72, "cohesive_energy_eV_per_atom": 3.57, "band_gap_eV": 0.0, "states_at_fermi_level_per_eV_per_atom": 0.38, "unenhanced_sommerfeld_coefficient_mJ_per_K2_per_mol_of_atoms": 0.91, "density_g_per_cm3": 6.18, "volume_Å3_per_atom": 25.16, "magnetic_order": "none", "dimensions_of_bonding": 3, "is_polar": false, "nearest_neighbours_Å": {"Mg–Pd": 2.69, "Ba–Pd": 3.25}, "neighbours": {"Ba": "8 Pd (2 at 3.25 and 6 at 3.49 Å) and 6 Mg at 3.83 Å", "Mg": "6 Pd at 2.69 Å and 6 Ba at 3.83 Å [icosahedron]", "Pd": "3 Mg at 2.69 Å, 3 Pd at 2.82 Å and 4 Ba (1 at 3.25 and 3 at 3.49 Å)"}, "lowest_mixture_of_other_formulas": [{"formula": "BaPd", "space_group": "P6_3/mmc", "share_of_atoms": 0.5, "formation_energy_eV_per_atom": -0.589, "structure_is_from": "the Materials Project"}, {"formula": "MgPd", "space_group": "Pm-3m", "share_of_atoms": 0.5, "formation_energy_eV_per_atom": -0.717, "structure_is_from": "the Materials Project"}], "energy_above_that_mixture_meV_per_atom": 72}, "structure": {"cell": {"a": 4.585, "c": 16.581}, "sites": [["Ba", "3a", 0, 0, 0], ["Mg", "3b", 0, 0, 0.5], ["Pd", "6c", 0, 0, 0.1961]], "relaxed_in": "r²SCAN", "before_relaxation": {"source": "a calculated one from the Alexandria database", "space_group": "R-3m", "cell": {"a": 4.619, "c": 16.676}, "sites": [["Ba", "3a", 0, 0, 0], ["Mg", "3b", 0, 0, 0.5], ["Pd", "6c", 0, 0, 0.1971]]}}, "notes_on_the_results": {"notes": ["No lower state came from starting with parallel spins."]}, "run_times": {"relaxation_and_ground_state": ["The learned potential PET-MAD, first guess at the structure, which DFT may not use (4 atoms): 15 s on 4 vCPUs (AMD EPYC).", "r²SCAN single point, 4 runs (4 atoms): from 7 s (108 k-points, spin-polarised) to 10 s (320 k-points, spin-polarised, light settings) on 4 vCPUs (AMD EPYC), summing to 33 s.", "r²SCAN relaxation (4 atoms, 448 k-points, 6 steps): 14 s on 4 vCPUs (AMD EPYC).", "r²SCAN relaxation (4 atoms, 2,560 k-points, 6 steps): 20 s on 16 vCPUs (AMD EPYC).", "r²SCAN single point with band energies (4 atoms, 500 k-points, bands at 208 k-points): 13 s on 4 vCPUs (AMD EPYC).", "Together these used 10 vCPU-minutes."]}}